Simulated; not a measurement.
{"formula": "Sr2RhO4", "space_group": "I4_1/acd", "property": "dilute substitutional solute", "of": {"solute": "In"}, "method": {"name": "r²SCAN supercell, relaxed in a fixed cell and corrected for its strain", "program": "dft", "known_error": "In pure non-magnetic metals, plain r²SCAN missed 22 measured heats of solution by 0.13 eV on average and up to 0.5, 32 changes of volume by 0.6 Å³ and up to 3.8, with transition metals' the worst, and 18 bindings with a vacancy by 0.07 eV and up to 0.2, and all three heats at saturation were 0.3 to 0.7 eV too high; no compound was checked; no magnet was checked in this functional."}, "notes": ["One atom of In took the place of one of Rh or Sr or O in a ferromagnetic supercell of 112 atoms that repeats every 10.9 Å, and the atoms were relaxed in the fixed cell. Each of four unlike sites was calculated.", "An element's sites are numbered in the order in which the structure lists them.", "The remaining notes are on the crystal's structure and ground state.", "Without a U, r²SCAN can turn an insulating oxide or halide with moments into a metal.", "r²SCAN can give a metal moments that are too large, or that the real one lacks, and can choose the wrong order."], "caution": "The crystal's structure or ground state is in some doubt; see the notes after the results.", "structure": {"origin_choice": 2, "cell": {"a": 5.448, "c": 25.834}, "sites": [["Sr", "16d", 0, 0.25, 0.0508], ["Rh", "8a", 0, 0.25, 0.375], ["O", "16d", 0, 0.25, 0.2953], ["O", "16f", 0.2004, 0.4504, 0.125]], "relaxed_in": "r²SCAN", "starting_structure": "a calculated one from the Materials Project"}, "values": {"replaces": "Rh", "heat_of_solution_from_its_element_eV": -2.51, "chemical_potential_of_the_replaced_atom_for_that_heat_from_its_element_eV": -1.2, "heat_of_solution_at_saturation_eV": 0.97, "change_of_volume_Å3_per_solute_atom": 9.2}, "ground_state": {"method": "r²SCAN", "program": "dft", "energy_above_hull_meV_per_atom": 0, "magnetic_order": "ferromagnetic", "kind_of_order_is_decided_in_this_method": false}, "notes_on_the_results": {"notes": ["Its heat of solution on Rh is −2.51 eV, counted from tetragonal In (space group I4/mmm), so dissolving it gives off heat. That is for the growth of the host that favours the solute most, with a chemical potential, counted from the element at 0 K, of −1.20 eV for Rh, in equilibrium with O₂ gas at 1000 K and 1 bar and solid Sr₄RhO₆ from the Materials Project. The heat would be −1.81 eV on Sr, 3.39 eV on O1 and 3.40 eV on O2, in the growth that favours each. So those differences needn't be site preferences. The In prefers the site of Rh to that of Sr by 0.81 eV where the host is grown poorest in Rh, the site of Rh to that of Sr by 0.48 eV where it is poorest in Sr, and the site of Rh to that of Sr by 0.37 eV where it is poorest in O. At saturation the heat on Rh is 0.97 eV, with chemical potentials, counted from the elements at 0 K, of −3.49 eV for In and −1.20 eV for Rh, in equilibrium with O₂ gas at 1000 K and 1 bar, solid Sr₄RhO₆ from the Materials Project and solid Sr₃InRhO₆ from the Materials Project. The higher the heat at saturation, the less dissolves.", "With the In on Rh, relaxing moves the nearest atoms: 6 O by 0.10 Å outwards. The In stays on the site, and as nearest neighbours has 6 O at 2.07 to 2.15 Å. By the cell's stress and the host's bulk modulus, each atom of In would swell the crystal by 9.2 Å³, or 67% of a mean atom's volume. For the fixed cell's strain, 0.02 eV has been taken off its energy there. For a large misfit, larger cells changed the heats by up to 0.2 eV in our three tests, and may change them by more. The In has next to no moment. It leaves the crystal's net moment as it is.", "On Sr the In would change the volume by −4.7 Å³, and has 8 O at 2.15 to 3.11 Å. On O1 it would change the volume by +23.0 Å³, ends 1.67 Å off the site, and has 3 O at 2.18 to 2.21 Å.", "With the In on O2, a check fails. Of the 69 atoms over 5.1 Å away, it moves 1 by more than the 0.5 Å that is allowed. The largest such move is Sr's 0.53 Å, so the supercell may be too small for it, or the crystal unstable. That bears only on a much dearer site's figure.", "No site between the atoms was calculated. Each cell was relaxed again after the In had been pushed 0.3 Å off its place, so that no symmetry could hold it. That lowered the cell's energy by 0.41 eV for the lone In on O1, and the results above are for that form. A lower form may still have been missed. Zero-point motion and the entropy of vibrations are left out.", "The remaining notes are on the crystal's structure and ground state.", "The magnetic order is undecided, since the lowest states are too close to rank with confidence.", "The Rh ions lie on a symmetry axis and, by a rough count from the net moment, may have their d level partly filled. Uniform strains that split it led to no clearly lower state, but no run started from a Jahn–Teller distortion that alternates from ion to ion. So r²SCAN could have missed a gap that needs such a distortion, or an order of the orbitals or charges.", "The ground state leaves out spin–orbit coupling, which is strong on Rh, and can change or remove the moments, and with them the order and any gap."]}, "run_times": {"this_property": ["Choice of a supercell, 2 runs: 2 s each on 16 vCPUs (AMD EPYC).", "r²SCAN single point, 3 runs (28 atoms, 384 k-points, spin-polarised): 47 to 66 s each on 16 vCPUs (AMD EPYC), summing to 3.0 min.", "r²SCAN single point, 5 runs (112 atoms, 96 k-points, spin-polarised): 7.0 to 17 min each on 32 vCPUs, summing to 48 min.", "r²SCAN relaxation in a fixed cell, 13 runs (112 atoms, 12 k-points, spin-polarised): from 2.8 min (5 steps) to 8.7 min (17 steps) on 16 vCPUs (AMD EPYC), summing to 56 min.", "Together these used 41 vCPU-hours.", "Its runs, timed or not, include those on the perfect crystal, but not any shared ones behind its elements' energies and its competing phases."]}}